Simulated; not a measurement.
{"formula": "Ca4BiTe2I", "space_group": "I4/mmm", "property": "relaxed structure and formation energy", "method": {"name": "r²SCAN+rVV10", "program": "our DFT code"}, "notes": ["A learned potential took the relaxation's first steps, and DFT finished it. No distortion of lower symmetry was looked for, except any that an order of spins or orbitals brings, so the crystal may be unstable against one.", "The values with spin–orbit coupling rest on a further run, with no atom moved. All the others leave it out. In our tests on six compounds, our DFT code and VASP differed by 0.01 eV per atom on average in the coupling's effect on the formation energy.", "The hull is built from a list of measured and predicted phases of these elements, in the same method. Most of those were relaxed by a learned potential and then loosely by DFT, which in a few left the potential's cell as it was.", "Without spin–orbit coupling, which lowers free atoms of Tl, Pb, Bi and Po, the cohesive energy is too high.", "A label such as Ca1 counts that element's sites, in the structure's order.", "Our list of phases has no other structure of this formula, so none was compared.", "Without spin–orbit coupling, the gap in r²SCAN+rVV10 of a compound of Pb, Bi or Po can be far wider than the real one, as it is in PbTe and Bi₂Te₃.", "With spin–orbit coupling a gap in r²SCAN+rVV10 is usually too narrow, so it needn't be nearer the real one than the gap without."], "values": {"formation_energy_eV_per_atom": -1.638, "energy_above_hull_meV_per_atom": 16, "cohesive_energy_eV_per_atom": 3.87, "band_gap_eV": 1.3, "gap_is_direct": true, "least_direct_gap_eV": 1.3, "density_g_per_cm3": 4.74, "volume_Å3_per_atom": 32.93, "magnetic_order": "none", "formation_energy_with_spin_orbit_eV_per_atom": -1.623, "band_gap_with_spin_orbit_eV": 0.93, "least_direct_gap_with_spin_orbit_eV": 0.93, "dimensions_of_bonding": 3, "is_polar": false, "nearest_neighbours_Å": {"Ca–Bi": 3.06, "Ca–I": 3.19, "Ca–Te": 3.2}, "neighbours": {"Ca1": "2 Bi at 3.19 Å, 2 I at 3.19 Å and 2 Te at 3.23 Å", "Ca2": "1 Bi at 3.06 Å, 4 Te at 3.20 Å and 1 I at 3.40 Å", "Bi": "6 Ca (2 at 3.06 and 4 at 3.19 Å) [octahedron]", "Te": "6 Ca (4 at 3.20 and 2 at 3.23 Å)", "I": "6 Ca (4 at 3.19 and 2 at 3.40 Å)"}, "lowest_mixture_of_other_formulas": [{"formula": "CaTe", "space_group": "Fm-3m", "share_of_atoms": 0.5, "formation_energy_eV_per_atom": -1.927, "structure_is_from": "the Materials Project"}, {"formula": "Ca8Bi5I", "space_group": "I-4", "share_of_atoms": 0.25, "formation_energy_eV_per_atom": -1.169, "structure_is_from": "Alexandria"}, {"formula": "Ca3BiI3", "space_group": "I4_132", "share_of_atoms": 0.25, "formation_energy_eV_per_atom": -1.596, "structure_is_by_analogy": true}], "energy_above_that_mixture_meV_per_atom": 16}, "structure": {"cell": {"a": 6.381, "c": 12.937}, "sites": [["Ca", "4c", 0, 0.5, 0], ["Ca", "4e", 0, 0, 0.2368], ["Bi", "2a", 0, 0, 0], ["Te", "4d", 0, 0.5, 0.25], ["I", "2b", 0, 0, 0.5]], "relaxed_in": "r²SCAN+rVV10", "before_relaxation": {"source": "a calculated one from the Alexandria database", "space_group": "I4/mmm", "cell": {"a": 6.438, "c": 13.085}, "sites": [["Ca", "4c", 0, 0.5, 0], ["Ca", "4e", 0, 0, 0.2362], ["Bi", "2a", 0, 0, 0], ["Te", "4d", 0, 0.5, 0.25], ["I", "2b", 0, 0, 0.5]]}}, "notes_on_the_results": {"notes": ["Through its 2 Te and 2 I, Ca1 shares edges with 4 Ca, and corners with 12 Ca (Ca–Te/I–Ca 87 to 180°). Through its 4 Te and 1 I, Ca2 shares edges with 8 Ca, and corners with 9 Ca (Ca–Te/I–Ca 87 to 180°). That count leaves out Bi.", "The formation energy is relative to fcc Ca, rhombohedral Bi, trigonal Te and solid I₂.", "No moments survive from a start with parallel spins.", "The band gap is direct, at Γ."], "on_the_method": {"known_error": "On compounds with a large volume per atom in our tests, it missed measured formation enthalpies by 0.06 eV per atom and volumes by 1.7% on average. Its competing phases and elements may have used any of our builds. Put on one zero, their energies agreed within 0.13 meV per atom in nine of ten, but about one magnetic run in fifty ended in another state."}}, "run_times": {"relaxation_and_ground_state": ["The learned potential PET-MAD, first guess at the structure, which DFT may not use (8 atoms): 11 s on 4 vCPUs (Intel Xeon).", "Our DFT code, r²SCAN+rVV10 single point, 3 runs (8 atoms): from 9 s (32 k-points, spin-polarised) to 12 s (147 k-points) on 4 vCPUs (Intel Xeon), summing to 30 s.", "Our DFT code, r²SCAN+rVV10 relaxation (8 atoms, 32 k-points, 5 steps): 12 s on 4 vCPUs (Intel Xeon).", "Our DFT code, r²SCAN+rVV10 single point with band energies, 2 runs (8 atoms, 32 k-points): 10 s (bands at 6 k-points) and 13 s (bands at 39 k-points) on 4 vCPUs (Intel Xeon).", "Our DFT code, r²SCAN+rVV10+SOC single point with band energies (8 atoms, 3×3×3 k-mesh, bands at 7 k-points): 24 s on 4 vCPUs (Intel Xeon).", "Our DFT code, r²SCAN+rVV10+SOC single point with band energies (8 atoms, 3×3×3 k-mesh, with a search for the band edges over many further k-points): 6 s on 16 vCPUs (Intel Xeon).", "Together these used 8.3 vCPU-minutes."]}}